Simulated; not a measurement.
{"series": "Core-level shifts of the host's atoms around a guest on a site of P next to a vacancy of Ga in zinc-blende GaP", "what_changes": "the guest and the charge, and with them at times the shape or the kind of site", "about": "These values are gathered from the members' own records, and the series may have further members that aren't given here. A pair of members is compared in the methods that have both. The methods disagree on it if two put it in opposite orders, each by more than any stated margin, and it's otherwise too close to tell if one is within that margin. Signs are counted likewise. A percentage is null where the mean size is within the margin. Agreement between methods doesn't show that they're right.", "quantities": [{"quantity": "the Ga 2p shift of the defect's own Ga, or else of the one whose bonds it changes most, or if our count of bonds finds none, of the one within 5.5 Å that has the largest initial-state shift, against its own site in the perfect crystal (or, if it's on none, the mean of the sites), in eV", "methods_and_checks": ["Each is a ΔSCF shift in VASP, with a whole core hole, on r²SCAN's structure in a cell of 216 sites, and is positive for a higher binding energy. A small v is a vacancy. This method missed its lab check: r²SCAN's shifts of hosts' atoms were a mean 56% off those measured for the same bonds at surfaces, at interfaces and in films, mostly too large at charged defects and too small at neutral ones, and its shifts of guests were 89% off. That of Si–H in silicon had the wrong sign, and no metal's line was checked. With one k-point, atoms that should be alike beside a deep defect in silicon can differ in their places and shifts, and the most shifted of them is the one given. This host has shown the same error."], "members": [{"member": "N_P–v_Ga(-3)", "note": "The Ga is on or near a site of its own, 1.9 Å from the nearest part of the defect, and has 1 N at 1.91 Å and 3 P at 2.42 Å.", "r²SCAN": -0.89, "HSE06": -0.89, "PBEsol": -0.85}, {"member": "O_P–v_Ga(-2)", "note": "The Ga is on or near a site of its own, 2.0 Å from the nearest part of the defect, and has 1 O at 1.99 Å and 3 P at 2.38 to 2.40 Å. r²SCAN gives the Ga with one O at GaAs's neutral interstitial O a 2p shift of −0.21 eV, but the 3d shifts measured at oxidised GaAs have the other sign, at +0.45 and +1.0 eV (Landgren 1984, 10.1116/1.582823). That isn't in the lab check's score, as the number of O on those Ga is unsure.", "r²SCAN": -0.05, "HSE06": -0.03, "PBEsol": -0.09}, {"member": "S_P–v_Ga(-2)", "note": "The Ga is on or near a site of its own, 2.3 Å from the nearest part of the defect, and has 1 S at 2.35 Å and 3 P at 2.36 Å.", "r²SCAN": -0.22, "HSE06": -0.21, "PBEsol": -0.23}, {"member": "Te_P–v_Ga(-2)", "note": "The Ga is on or near a site of its own, 2.6 Å from the nearest part of the defect, and has 3 P at 2.35 to 2.36 Å and 1 Te at 2.61 Å.", "r²SCAN": -0.46, "HSE06": -0.45, "PBEsol": -0.44}], "agreement": {"margin": 0.1, "all methods": {"on_each_member's_sign": {"agree": 3, "disagree": 0, "too_close_to_tell": 1}, "on_each_pair's_order": {"agree": 6, "disagree": 0}}, "HSE06 against r²SCAN": {"on_each_member's_sign": {"agree": 3, "disagree": 0, "too_close_to_tell": 1}, "on_each_pair's_order": {"agree": 6, "disagree": 0}, "mean_difference": 0.01, "mean_absolute_difference_as_percent_of_the_mean_size": 2.5, "mean_absolute_difference_in_changes_between_members_as_percent_of_their_mean_size": 2.2}, "PBEsol against r²SCAN": {"on_each_member's_sign": {"agree": 3, "disagree": 0, "too_close_to_tell": 1}, "on_each_pair's_order": {"agree": 6, "disagree": 0}, "mean_difference": 0.0025, "mean_absolute_difference_as_percent_of_the_mean_size": 6.8, "mean_absolute_difference_in_changes_between_members_as_percent_of_their_mean_size": 9.8}}}, {"quantity": "the P 2p shift of any P that is bonded to H, or else of the defect's own P, or else of the one whose bonds it changes most, or if our count of bonds finds none, of the one within 5.5 Å that has the largest initial-state shift, against its own site in the perfect crystal (or, if it's on none, the mean of the sites), in eV", "methods_and_checks": ["Each is a ΔSCF shift in VASP, with a whole core hole, on r²SCAN's structure in a cell of 216 sites, and is positive for a higher binding energy. A small v is a vacancy. This method missed its lab check: r²SCAN's shifts of hosts' atoms were a mean 56% off those measured for the same bonds at surfaces, at interfaces and in films, mostly too large at charged defects and too small at neutral ones, and its shifts of guests were 89% off. That of Si–H in silicon had the wrong sign, and no metal's line was checked. In our tests on a few gas molecules, the frozen core of this PAW file for P made P 2p shifts about 8% larger than all-electron ΔSCF's in PySCF. With one k-point, atoms that should be alike beside a deep defect in silicon can differ in their places and shifts, and the most shifted of them is the one given. This host has shown the same error."], "members": [{"member": "N_P–v_Ga(-3)", "note": "The P is on or near a site of its own, 2.1 Å from the nearest part of the defect, and has 3 Ga at 2.31 to 2.32 Å.", "r²SCAN": -1.64, "HSE06": -1.67, "PBEsol": -1.52}, {"member": "O_P–v_Ga(-2)", "note": "The P is on or near a site of its own, 2.1 Å from the nearest part of the defect, and has 3 Ga at 2.31 to 2.32 Å.", "r²SCAN": -1.42, "HSE06": -1.44, "PBEsol": -1.3}, {"member": "S_P–v_Ga(-2)", "note": "The P is on or near a site of its own, 2.1 Å from the nearest part of the defect, and has 3 Ga at 2.31 to 2.32 Å.", "r²SCAN": -1.41, "HSE06": -1.43, "PBEsol": -1.29}, {"member": "Te_P–v_Ga(-2)", "note": "The P is on or near a site of its own, 2.2 Å from the nearest part of the defect, and has 3 Ga at 2.31 to 2.32 Å.", "r²SCAN": -1.39, "HSE06": -1.4, "PBEsol": -1.27}], "agreement": {"margin": 0.1, "all methods": {"on_each_member's_sign": {"agree": 4, "disagree": 0}, "on_each_pair's_order": {"agree": 3, "disagree": 0, "too_close_to_tell": 3}}, "HSE06 against r²SCAN": {"on_each_member's_sign": {"agree": 4, "disagree": 0}, "on_each_pair's_order": {"agree": 3, "disagree": 0, "too_close_to_tell": 3}, "mean_difference": -0.02, "mean_absolute_difference_as_percent_of_the_mean_size": 1.4, "mean_absolute_difference_in_changes_between_members_as_percent_of_their_mean_size": 7.9}, "PBEsol against r²SCAN": {"on_each_member's_sign": {"agree": 4, "disagree": 0}, "on_each_pair's_order": {"agree": 3, "disagree": 0, "too_close_to_tell": 3}, "mean_difference": 0.12, "mean_absolute_difference_as_percent_of_the_mean_size": 8.2, "mean_absolute_difference_in_changes_between_members_as_percent_of_their_mean_size": 0.0}}}]}